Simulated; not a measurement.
{"formula": "Mg5Pt6Zn", "space_group": "Cmmm", "property": "orbital make-up of the electronic states", "method": {"name": "r²SCAN, with Löwdin's projections of the states", "program": "our DFT code", "known_error": "In our tests on 61 crystals, our DFT code and VASP agreed within 0.05 eV on a centre and 1 point on a share nine times in ten, but another choice of orbitals often changes a share by 10 to 60% of itself, and typically moves a centre by 0.1 eV, or by 0.3 for an early metal's d and 0.7 for a metal's p."}, "notes": ["Our DFT code projects the states on free atoms' orbitals, made orthogonal by Löwdin's method, and our own script averages over energy, so counts and shares are approximate.", "A shell's centre is the mean energy of the middle 80% of its filled states, over all its element's atoms, and its marks are the means around their 10% and 90% points. Its count includes its share of the bonds, so a formally empty shell has one too.", "In our tests against measurement (in arXiv:1505.05245 and arXiv:2007.11150), r²SCAN put the d states of Zn and Cd 1.6 to 3.2 eV too high.", "Energies are from the Fermi level, and states are counted down to −12 eV, or −17 for Zn 3d. A shell may have gaps between its marks, so its centre is a mean and needn't be a level. Weight in a distant band can pull a mark far out, and the centre too.", "Densities of states are of both spins, and are converged to about 5%, except beside narrow peaks and in dips. Those at the Fermi level are averaged over about 0.1 eV, so beside a steep edge they take in its tail.", "These states are calculated without spin–orbit coupling, which would split Pt 5d."], "caution": "Some of these results are doubtful; see the notes after them.", "values": {"filled_shells": {"Pt 5d": {"electrons_per_atom": 9.4, "centre_eV": -3.29, "lower_mark_eV": -5.0, "upper_mark_eV": -1.8}, "Zn 3d": {"electrons_per_atom": 10.0, "centre_eV": -7.32, "lower_mark_eV": -7.4, "upper_mark_eV": -6.4}}, "states_at_the_fermi_level_per_eV_per_atom": 0.2, "mean_states_per_eV_per_atom_in_ranges_from_the_fermi_level": {"−1.5 to 0 eV": 0.32, "−0.3 to 0 eV": 0.22, "0 to 0.3 eV": 0.19, "0 to 1.5 eV": 0.26}, "shares_at_the_fermi_level_percent": {"Pt 5d": 29, "the rest": 71}, "states_at_the_fermi_level_per_eV_per_atom_of_its_element": {"Pt 5d": 0.12, "Zn 3d": 0.007}}, "structure": {"cell": {"a": 4.174, "b": 12.519, "c": 6.98}, "sites": [["Mg", "2a", 0, 0, 0], ["Mg", "4i", 0, 0.3329, 0], ["Mg", "4j", 0, 0.3349, 0.5], ["Pt", "4l", 0, 0.5, 0.2545], ["Pt", "8n", 0, 0.1653, 0.2536], ["Zn", "2d", 0, 0, 0.5]], "relaxed_in": "r²SCAN", "starting_structure": "a guess, made by putting other elements into another crystal's structure, and relaxing or resizing it with learned potentials"}, "ground_state": {"method": "r²SCAN", "program": "our DFT code", "energy_above_hull_meV_per_atom": 0, "magnetic_order": "none"}, "notes_on_the_results": {"notes": ["Within 1.5 eV of the Fermi level the density of states, per eV and atom and averaged over about 0.1 eV, is highest (0.73) at the lower end of that range. Within 1.5 eV of the Fermi level it is lowest (0.19) at +0.40 eV.", "The rest of the states lies in shells that aren't named, such as most elements' outer s, or in no orbital, as between the atoms. At the Fermi level it is so large that the named shells are a poor description. Most metals' empty p shells aren't projected on, so their neighbours' counts and shares take in part of that weight."]}, "run_times": {"this_property": ["Our DFT code, r²SCAN single point with density of states (12 atoms, 405 k-points, 2,890-point k-mesh for the density of states): 43 s on 16 vCPUs (AMD EPYC)."]}}